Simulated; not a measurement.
{"formula": "Rb3PaNp2Te6", "space_group": "C2/m", "property": "magnetic ground state among collinear orders", "method": {"name": "r²SCAN+rVV10", "program": "dft", "known_error": "On compounds of Ce, Yb and the actinides in our tests, it told rightly whether a magnet has a net moment or is an antiferromagnet in 29 of 41, and gave moments to 30 of 43 that have no magnetic order."}, "notes": ["The moments are spins alone, and a site's is that within a sphere whose radius is about 0.4 of its atom's shortest bond.", "A label such as Te1 counts that element's sites, in the structure's order.", "The values with spin–orbit coupling rest on a further run, with no atom moved and the spins started along c. All the others leave it out. A small change in an actinide's spin doesn't show that the coupling matters little.", "The polarisation is averaged over about 0.1 eV.", "Few compounds of Pa have been made, so a missing competing phase is likelier than usual.", "A partly filled 5f shell has several states in r²SCAN, and a calculation can end in one that is up to 0.1 eV per atom above the lowest, with another gap and another ranking of the magnetic orders. In our tests, r²SCAN's volumes for metals with moments on uranium, plutonium or americium ran from 6% too small to 15% too large.", "The moments on protactinium and neptunium are the spins alone, without the orbital moment, which opposes the spin and is usually as large or larger. The real moments on protactinium and neptunium, and their order, may be quite different, and in many such metals they vanish.", "r²SCAN+rVV10 can give a metal moments that are too large, or that the real one lacks, and can choose the wrong order."], "caution": "Some of these results are doubtful; see the notes after them.", "structure": {"cell": {"a": 7.944, "b": 13.698, "c": 8.866, "beta": 107.21}, "sites": [["Rb", "2a", 0, 0, 0], ["Rb", "4g", 0, 0.3325, 0], ["Pa", "2d", 0, 0.5, 0.5], ["Np", "4h", 0, 0.1678, 0.5], ["Te", "4i", 0.239, 0, 0.7076], ["Te", "8j", 0.2353, 0.3349, 0.7078]], "relaxed_in": "r²SCAN+rVV10", "starting_structure": "a calculated one from the Alexandria database"}, "values": {"magnetic_order": "ferromagnetic", "kind_of_order_is_decided_in_this_method": false, "net_moment_μB_per_formula_unit": 10.0, "magnetisation_T": 0.25, "site_moments_μB": {"Pa": 1.46, "Np": 3.92, "Te1": -0.04, "Te2": -0.05}, "spin_polarisation_at_fermi_level_percent": 100, "whole_band_gap_of_the_insulating_spin_eV": 2.22, "with_spin_orbit": {"sizes_of_spin_moments_μB": {"Pa": 1.31, "Np": 3.78}, "net_spin_moment_μB_per_formula_unit": 9.66}, "without_it_on_the_same_k_points": {"sizes_of_spin_moments_μB": {"Pa": 1.46, "Np": 3.92}, "net_spin_moment_μB_per_formula_unit": 10.0}, "list_of_orders": [{"order": "spins opposed in none of the Np–Np pairs at 4.51 Å, none of the Np–Pa pairs at 4.55 Å, all of the Np–Np pairs at 4.61 Å and all of the Np–Pa pairs at 4.63 Å", "energy_meV_per_magnetic_atom": -76}, {"order": "parallel spins", "energy_meV_per_magnetic_atom": 0}, {"order": "spins opposed in all of the Np–Np pairs at 4.51 Å, half of the Np–Pa pairs at 4.55 Å, half of the Np–Np pairs at 4.61 Å and none of the Np–Pa pairs at 4.63 Å", "energy_meV_per_magnetic_atom": 25}]}, "ground_state": {"method": "r²SCAN+rVV10", "program": "dft", "energy_above_hull_meV_per_atom": 10}, "notes_on_the_results": {"notes": ["By their coarse meshes of k-points, the list's energies can be several meV off.", "The magnetic order is undecided, since the states that were compared may fill their orbitals differently. The values are for the one that ends lowest.", "This is the lowest state found from 12 collinear starts. The list's distances and energies, per Pa or Np atom, are from rougher runs with fewer k-points, on the structure relaxed from parallel spins. With the two compared states relaxed and with the full k-points, the best other state lies 22 meV per Pa or Np atom higher. The list leaves out further states, from +27 up.", "The rougher runs and the final ones disagree by far more than their k-points explain, so they probably reached different fillings of the orbitals. So the differences from parallel spins in the list aren't couplings of the spins, and the order is in doubt.", "It is a half-metal, with its gap in the minority spin. DFT can miss strong correlation in the 5f bands of protactinium and neptunium, so the real states at the Fermi level may be quite different."]}}